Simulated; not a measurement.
{"formula": "HfTiAs2", "space_group": "R3m", "property": "relaxed structure and formation energy", "method": {"name": "r²SCAN", "program": "dft", "known_error": "On compounds other than oxides and halides in our tests, it missed measured formation enthalpies by 0.06 eV per atom and volumes by 1.6% on average. Its competing phases and elements may have used any of our builds. Put on one zero, their energies agreed within 0.13 meV per atom in nine of ten, but about one magnetic run in fifty ended in another state."}, "notes": ["A learned potential took the relaxation's first steps, and DFT finished it. No distortion of lower symmetry was looked for, except any that an order of spins or orbitals brings, so the crystal may be unstable against one.", "The values with spin–orbit coupling rest on a further run, with no atom moved. All the others leave it out.", "The hull is built from a list of measured and predicted phases of these elements, in the same method. Most of those were relaxed by a learned potential and then loosely by DFT, which in a few left the potential's cell as it was.", "In our tests the cohesive energies of 22 transition metals missed by 0.4 eV per atom on average, and a compound carries its elements' errors in proportion.", "The states at the Fermi level are averaged over about 0.1 eV.", "A label such as As1 counts that element's sites, in the structure's order.", "The formation energy is relative to hcp Hf, ω-Ti (lower in r²SCAN than its usual form) and black As (not its usual form)."], "values": {"formation_energy_eV_per_atom": -1.04, "energy_above_hull_meV_per_atom": 66, "cohesive_energy_eV_per_atom": 5.24, "band_gap_eV": 0.0, "states_at_fermi_level_per_eV_per_atom": 0.21, "unenhanced_sommerfeld_coefficient_mJ_per_K2_per_mol_of_atoms": 0.5, "density_g_per_cm3": 8.38, "volume_Å3_per_atom": 18.64, "magnetic_order": "none", "formation_energy_with_spin_orbit_eV_per_atom": -1.04, "band_gap_with_spin_orbit_eV": 0.0, "states_at_fermi_level_with_spin_orbit_per_eV_per_atom": 0.22, "dimensions_of_bonding": 3, "is_polar": true, "nearest_neighbours_Å": {"Ti–As": 2.56, "Hf–As": 2.64}, "neighbours": {"Hf": "6 As (3 at 2.64 and 3 at 2.73 Å), 4 Ti (1 at 3.35 and 3 at 3.67 Å) and 6 Hf at 3.69 Å [HfAs₆ octahedron, angles 85 to 93°]", "Ti": "6 As (3 at 2.56 and 3 at 2.69 Å) and 1 Hf at 3.35 Å [TiAs₆ trigonal prism]", "As1": "3 Ti at 2.69 Å and 3 Hf at 2.73 Å", "As2": "3 Ti at 2.56 Å and 3 Hf at 2.64 Å"}, "shortest_distances_of_other_pairs_Å": {"Ti–Ti": 3.69}, "lowest_mixture_of_other_formulas": [{"formula": "HfAs", "space_group": "P6_3/mmc", "share_of_atoms": 0.5, "formation_energy_eV_per_atom": -1.151, "structure_is_from": "the Materials Project"}, {"formula": "TiAs", "space_group": "P6_3/mmc", "share_of_atoms": 0.5, "formation_energy_eV_per_atom": -1.06, "structure_is_from": "the Materials Project"}], "energy_above_that_mixture_meV_per_atom": 65}, "structure": {"cell": {"a": 3.686, "c": 19.017}, "sites": [["Hf", "3a", 0, 0, 0], ["Ti", "3a", 0, 0, 0.176], ["As", "3a", 0, 0, 0.4232], ["As", "3a", 0, 0, 0.5843]], "relaxed_in": "r²SCAN", "before_relaxation": {"source": "a calculated one from the Alexandria database", "space_group": "R3m", "cell": {"a": 3.696, "c": 19.114}, "sites": [["Hf", "3a", 0, 0, 0], ["Ti", "3a", 0, 0, 0.1762], ["As", "3a", 0, 0, 0.4237], ["As", "3a", 0, 0, 0.584]]}}, "notes_on_the_results": {"notes": ["Through its 6 As, Hf shares a face with 1 Ti, edges with 6 Hf and 3 Ti, and corners with 9 Ti. Through its 6 As, Ti shares a face with 1 Hf, edges with 3 Hf and 6 Ti, and corners with 9 Hf.", "The crystal lies 66 meV per atom above another structure of this formula, one from OQMD in space group P6_3mc. That structure has a formation energy of −1.106 eV per atom and 18.6 Å³ per atom, and is listed with 8 atoms in its primitive cell. On its own mesh of k-points, that structure's gap is zero in r²SCAN.", "No lower state came from starting with parallel or opposed spins.", "It has no gap, as the valence and conduction bands overlap, by at least 0.36 eV.", "With spin–orbit coupling it has no gap, as the valence and conduction bands overlap by at least 0.31 eV. Without it there is none, as they overlap by at least 0.36 eV. The two overlaps come from different k-points, so a change in them needn't all be the coupling's."]}, "run_times": {"relaxation_and_ground_state": ["The learned potential PET-MAD, first guess at the structure, which DFT may not use (4 atoms): 14 s on 4 vCPUs (AMD EPYC).", "r²SCAN single point, 7 runs: from 7 s (4 atoms, 512 k-points, light settings) to 23 s (8 atoms, 256 k-points, spin-polarised, light settings) on 4 vCPUs (Intel Xeon), summing to 80 s.", "r²SCAN single point, 2 runs (8 atoms, spin-polarised, light settings): 15 s (256 k-points) and 33 s (250 k-points) on 16 vCPUs (Intel Xeon).", "r²SCAN relaxation (4 atoms, 500 k-points, 5 steps): 14 s on 4 vCPUs (Intel Xeon).", "r²SCAN relaxation (4 atoms, 2,916 k-points, 4 steps): 74 s on 16 vCPUs (Intel Xeon).", "r²SCAN single point with band energies, 3 runs (4 atoms, 578 k-points): from 8 s (bands at 7 k-points) to 23 s (bands at 300 k-points) on 4 vCPUs (Intel Xeon), summing to 40 s.", "r²SCAN single point with band energies (4 atoms, 578 k-points, bands at 1,031 k-points): 17 s on 16 vCPUs (Intel Xeon).", "r²SCAN single point with density of states (4 atoms, 2,048 k-points): 27 s on 4 vCPUs (Intel Xeon).", "r²SCAN+SOC single point with density of states (4 atoms, 2,048 k-points): 28 s on 16 vCPUs (Intel Xeon).", "r²SCAN+SOC single point with band energies (4 atoms, 2,048 k-points, bands at 11 k-points): 33 s on 16 vCPUs (Intel Xeon).", "Together these used 65 vCPU-minutes."]}}